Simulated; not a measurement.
{"formula": "FrYbCl3", "space_group": "Pm-3m", "property": "spin–orbit splittings at the band edges", "method": {"name": "r²SCAN with spin–orbit coupling", "program": "dft", "known_error": "In our tests on 11 semiconductors with no atom heavier than tellurium, r²SCAN's split-off energies were typically 5% under the measured ones (in Carrier and Wei, arXiv:cond-mat/0403409), while its gaps are usually too narrow, and its spin splittings have had only one test against measurement (Sakano et al., arXiv:1205.3005)."}, "notes": ["The bands, and so the gap, were made self-consistent with spin–orbit coupling, with no atom moved.", "The crystal has an inversion, which with time reversal keeps every level twofold, so no band's spins are split.", "The remaining notes are on the crystal's structure and ground state.", "Nearly all the compounds of Fr from which the hull is built are copies of like elements' compounds, so a missing competing phase is likelier than usual.", "r²SCAN binds trivalent Yb too weakly, by about 0.6 eV for each Yb atom beyond its usual error, and divalent YbCl₂ by 0.4, in our tests against measurement.", "r²SCAN puts ytterbium's filled 4f states too high, so the real gap may be much wider than r²SCAN's.", "The ground state's two gaps alone don't show whether spin–orbit coupling has inverted the bands.", "With spin–orbit coupling a gap in r²SCAN+rVV10 is usually too narrow, unless the bands are inverted, so it needn't be nearer the real one than the gap without."], "caution": "Some of these results are doubtful; see the notes after them.", "structure": {"cell": {"a": 5.383}, "sites": [["Fr", "1a", 0, 0, 0], ["Yb", "1b", 0.5, 0.5, 0.5], ["Cl", "3c", 0, 0.5, 0.5]], "relaxed_in": "r²SCAN+rVV10", "starting_structure": "a guess, made by putting other elements into another crystal's structure, with its cell estimated from like compounds, by learned potentials and a fit to DFT's volumes"}, "values": {"r²SCAN_gap_without_the_coupling_eV": 0.9, "r²SCAN_gap_with_the_coupling_eV": 0.37, "valence_top_at": "Γ", "conduction_bottom_at": "Γ", "valence_spin_splitting_meV": 0, "valence_spin_splitting_coefficient_α_eV_Å": 0, "conduction_spin_splitting_meV": 0, "conduction_spin_splitting_coefficient_α_eV_Å": 0}, "ground_state": {"method": "r²SCAN+rVV10", "program": "dft", "energy_above_hull_meV_per_atom": 0, "magnetic_order": "none"}, "notes_on_the_results": {"notes": ["Without the coupling, the valence edge at Γ is a threefold level. With it, the second pair of levels there lies 34 meV lower than the first, and the third 34 meV lower. The closest fit to one threefold level has a split-off energy of 34 meV, with the reverse of the coupling's sign in p orbitals. That doesn't count as a value, since without the coupling another level lies only 65 meV beyond it, and may be among those pairs.", "Without the coupling, the conduction edge isn't a threefold level that lies clear of the other bands, so it gets no split-off energy.", "The remaining notes are on the crystal's structure and ground state.", "The crystal's relaxation began in space group I4/mcm with 10 atoms in the primitive cell, and ended within 0.03 Å of the higher symmetry of space group Pm-3m."]}, "run_times": {"this_property": ["r²SCAN single point, 2 runs (5 atoms): 5 s (54 k-points) and 9 s (256 k-points) on 4 vCPUs (Intel Xeon).", "r²SCAN single point with band energies, 2 runs (5 atoms, 128 k-points): 8 s (bands at 2 k-points) and 11 s (bands at 48 k-points) on 4 vCPUs (Intel Xeon).", "r²SCAN+SOC single point with band energies (5 atoms, 5×5×5 k-mesh, with a search for the band edges over many further k-points): 19 s on 16 vCPUs (AMD EPYC).", "Together these used 7.3 vCPU-minutes."]}}